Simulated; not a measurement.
{"formula": "Sc4SnN2S", "space_group": "P-6m2", "property": "plasma frequency and Fermi velocity", "method": {"name": "r²SCAN", "program": "The DFT code and BoltzTraP2 26.3.1", "known_error": "In our tests on 28 metals, its plasma frequencies missed the measured ones by 13% in the median and were mostly too high, most of all in the magnets Fe and FeSn, at 1.7 and 2.6 times the measured."}, "notes": ["BoltzTraP2 interpolated the bands from 132 irreducible k-points. The sums over the Fermi surface are at 300 K, without spin–orbit coupling. The plasma frequency is Drude's, unscreened. All electrons are taken to have one mean free path λ, which isn't calculated. Correlations that make electrons heavier are left out."], "structure": {"cell": {"a": 3.328, "c": 13.057}, "sites": [["Sc", "2g", 0, 0, 0.3653], ["Sc", "2h", "1/3", "2/3", 0.1837], ["Sn", "1a", 0, 0, 0], ["N", "2i", "2/3", "1/3", 0.2743], ["S", "1d", "1/3", "2/3", 0.5]], "relaxed_in": "r²SCAN", "starting_structure": "a calculated one from the Open Quantum Materials Database"}, "values": {"plasma_frequency_eV": 3.44, "rms_fermi_velocity_1e5_m_per_s": 4.49, "resistivity_times_mean_free_path_1e-16_ohm_m2": 19.2, "lowest_plasma_frequency_eV": 1.06, "highest_plasma_frequency_eV": 4.14, "resistivity_times_mean_free_path_along_best_axis_1e-16_ohm_m2": 13.3, "resistivity_times_mean_free_path_along_worst_axis_1e-16_ohm_m2": 174}, "ground_state": {"method": "r²SCAN", "program": "dft", "energy_above_hull_meV_per_atom": 45, "magnetic_order": "none"}, "notes_on_the_results": {"notes": ["The plasma frequency is 4.14 eV in the ab plane and 1.06 along c, with a root mean square of 3.44. On their own k-mesh, these sums have 0.35 states per eV and atom at the Fermi level.", "The resistivity times λ is 13.3 × 10⁻¹⁶ Ω m² in the ab plane and 174 along c, with a harmonic mean of 19.2."]}, "run_times": {"this_property": ["r²SCAN single point with band energies, 2 runs (8 atoms, 432 k-points): 19 s (bands at 72 k-points) and 25 s (bands at 132 k-points) on 4 vCPUs (AMD EPYC).", "r²SCAN single point with band energies (8 atoms, 432 k-points, bands at 320 k-points): 14 s on 16 vCPUs (AMD EPYC).", "BoltzTraP2, band interpolation and Boltzmann transport, 2 runs (8 atoms, 4 bands): 4 s (132 irreducible k-points) and 5 s (72 irreducible k-points) on 4 vCPUs (AMD EPYC).", "Together these used 7.3 vCPU-minutes."]}}